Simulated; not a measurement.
{"formula": "PuH2Cl6", "space_group": "C2/c", "property": "orbital make-up of the electronic states", "method": {"name": "r²SCAN+rVV10, with Löwdin's projections of the states", "program": "our DFT code", "known_error": "In our tests on 61 crystals, our DFT code and VASP agreed within 0.05 eV on a centre and 1 point on a share nine times in ten, but another choice of orbitals often changes a share by 10 to 60% of itself, and typically moves a centre by 0.1 eV, or by 0.3 for an early metal's d and 0.7 for a metal's p."}, "notes": ["Our DFT code projects the states on free atoms' orbitals, made orthogonal by Löwdin's method, and our own script averages over energy, so counts and shares are approximate.", "A shell's centre is the mean energy of the middle 80% of its filled states, over all its element's atoms, and its marks are the means around their 10% and 90% points. Its count includes its share of the bonds, so a formally empty shell has one too.", "Energies are from the valence-band top, and states are counted down to −12 eV, or −17 for Pu 6d and Cl 3p. A shell may have gaps between its marks, so its centre is a mean and needn't be a level. Weight in a distant band can pull a mark far out, and the centre too.", "In reality the 5f states of Pu are much changed by spin–orbit coupling and by correlation, which are left out, so their figures are only a rough guide.", "The shares of the highest filled and the lowest empty state are means over any states that are degenerate with them. Those within 0.3 eV can differ, since a flatter band nearby can outweigh that state.", "The rest of the states lies in shells that aren't named, such as most elements' outer s, or in no orbital, as between the atoms. Most metals' empty p shells aren't projected on, so their neighbours' counts and shares take in part of that weight.", "The d shell of Pu is wide enough to take in part of the neighbours' states, so its weight in the filled states can be too high.", "The remaining notes are on the crystal's structure and ground state.", "A partly filled 5f shell has several states in r²SCAN, and a calculation can end in one that is up to 0.1 eV per atom above the lowest, with another gap and another ranking of the magnetic orders.", "r²SCAN puts the filled 5f levels of plutonium too high and the empty ones too low, so the real gap may be much wider than r²SCAN's, as it was by 1.5 to 2 eV in our tests of three dioxides.", "r²SCAN+rVV10 can choose the wrong magnetic order, or give one to a crystal that really has none."], "caution": "The crystal's structure or ground state is in some doubt; see the notes after the results.", "values": {"filled_shells": {"Pu 6d": {"electrons_per_atom": 2.2, "centre_eV": null, "lower_mark_eV": null, "upper_mark_eV": -1.3}, "Pu 5f": {"electrons_per_atom": 4.9, "centre_eV": -1.15, "lower_mark_eV": -2.3, "upper_mark_eV": -0.1}, "H 1s": {"electrons_per_atom": 0.4, "centre_eV": -4.84, "lower_mark_eV": -5.2, "upper_mark_eV": -4.3}, "Cl 3p": {"electrons_per_atom": 5.3, "centre_eV": -1.73, "lower_mark_eV": -3.9, "upper_mark_eV": -0.5}}, "shares_within_0.3_eV_of_the_valence_band_top_percent": {"Cl 3p": 54, "Pu 5f": 44, "Pu 6d": 1, "the rest": 1}, "shares_within_0.3_eV_of_the_conduction_band_bottom_percent": {"Pu 5f": 86, "Cl 3p": 12, "Pu 6d": 1, "the rest": 1}, "shares_of_the_highest_filled_state_percent": {"Cl 3p": 59, "Pu 5f": 40, "the rest": 1}, "shares_of_the_lowest_empty_state_percent": {"Pu 5f": 93, "Cl 3p": 6, "the rest": 1}, "other_spins_edge_below_the_valence_band_top_eV": 0.34, "other_spins_edge_above_the_conduction_band_bottom_eV": 1.13, "top_and_bottom_have_opposite_spins": false}, "structure": {"cell": {"a": 12.373, "b": 11.056, "c": 6.653, "beta": 98.67}, "sites": [["Pu", "4e", 0, 0.1093, 0.25], ["H", "8f", 0.1217, 0.4643, 0.7863], ["Cl", "8f", 0.1164, 0.0731, 0.615], ["Cl", "8f", 0.1272, 0.2583, 0.1344], ["Cl", "8f", 0.1297, 0.4111, 0.6163]], "relaxed_in": "r²SCAN+rVV10", "starting_structure": "a calculated one from the Alexandria database"}, "ground_state": {"method": "r²SCAN+rVV10", "program": "our DFT code", "energy_above_hull_meV_per_atom": 58, "magnetic_order": "ferromagnetic", "kind_of_order_is_decided_in_this_method": false}, "notes_on_the_results": {"notes": ["Part of Pu 6d lies far down, among the s bands, which pull its lower mark down to −14.4 eV, and can pull its centre too, which comes out at −4.97 eV, so neither is given as a value.", "The remaining notes are on the crystal's structure and ground state.", "The ground state's moments on plutonium are the spins alone, without the orbital moments that spin–orbit coupling brings. The real moments on plutonium, and their order, may be quite different, or they may vanish.", "The magnetic order is undecided, since the lowest states are too close to rank with confidence.", "The magnetic order is in doubt, since the runs that ranked the orders may have filled the orbitals differently."]}, "run_times": {"this_property": ["Our DFT code, r²SCAN+rVV10 single point with density of states (18 atoms, 36 k-points, 441-point k-mesh for the density of states, spin-polarised): 77 s on 16 vCPUs (AMD EPYC)."]}}